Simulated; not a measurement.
{"formula": "SnP2S6", "space_group": "R3", "property": "an insulator's quasiparticle gap, with spin–orbit coupling", "method": {"name": "G₀W₀ with spin–orbit coupling, starting from the crystal as relaxed in r²SCAN+rVV10", "program": "dft", "run_in": "G₀W₀ with spin–orbit coupling", "as_run": ["G₀W₀ from r²SCAN, by the DFT code, on the structure that r²SCAN+rVV10 relaxed in the DFT code, with the screening's full dependence on frequency and without phonons. Each band edge is then moved as spin–orbit coupling moves it in r²SCAN."], "by_quantity": ["band gap, least direct gap: G₀W₀ from r²SCAN, plus r²SCAN's shift by spin–orbit coupling"], "in_general": "One step of many-body perturbation theory corrects the band edges, usually r²SCAN's. With elements beyond Ni, each then moves as spin–orbit coupling moves it in r²SCAN. Excitons and phonons are left out. On 23 heavy-atom crystals it missed measured gaps by 0.2 eV on average and 0.9 at worst, mostly too wide. Beyond those, CsF's was 0.8 too narrow. Copper's filled d levels make gaps about 1 eV too narrow, probably partly because our basis is incomplete. The DFT code calculates the quasiparticle levels, and r²SCAN's with and without the coupling. Our own scripts extrapolate the first in plane waves and k-points, interpolate them onto the crystal's denser bands, and add the coupling's effect.", "caveats": ["No parameter was fitted to measurement, but r²SCAN is G₀W₀'s usual start here because it came nearest to measured gaps in tests, which may have included this crystal."]}, "notes": ["G₀W₀ from r²SCAN, by the DFT code, on the structure that r²SCAN+rVV10 relaxed in the DFT code, with the screening's full dependence on frequency and without phonons. Each band edge is then moved as spin–orbit coupling moves it in r²SCAN."], "caution": "Some of these results are doubtful; see the notes after them.", "values": {"band_gap_by_G₀W₀_plus_r²SCAN's_shift_by_spin–orbit_coupling_in_eV": 2.43, "least_direct_gap_by_G₀W₀_plus_r²SCAN's_shift_by_spin–orbit_coupling_in_eV": 2.67, "excess_of_the_least_direct_gap_over_the_band_gap_by_G₀W₀_plus_r²SCAN's_shift_by_spin–orbit_coupling_in_eV": 0.23}, "structure": {"cell": {"a": 6.017, "c": 19.484}, "sites": [["Sn", "3a", 0, 0, 0], ["P", "3a", 0, 0, 0.2757], ["P", "3a", 0, 0, 0.3896], ["S", "9b", 0.0122, 0.3393, 0.0845], ["S", "9b", 0.0132, 0.676, 0.9148]], "relaxed_in": "r²SCAN+rVV10", "starting_structure": "a calculated one from the Materials Project"}, "notes_on_the_results": {"notes": ["Band gap in G₀W₀, with spin–orbit coupling: 2.43 eV, indirect, from a point near k = (0.33, 0.33, 0.5) to Γ. The least direct gap is 2.67 eV, at a point near k = (0.66, −0.35, 0.01). Here k is in the reciprocal axes of the conventional cell. Without the coupling the band gap is 2.44 eV. The steps and the error that follow are of that gap.", "In r²SCAN without rVV10, G₀W₀'s two edge states lie 1.58 eV apart. With bare exact exchange in place of r²SCAN's exchange and correlation they would lie 7.8 eV apart, so screening takes back 5.4 eV. The quasiparticles' weights Z are 0.75 at the top and 0.78 at the bottom.", "Convergence: 32 k-points, with the screening and the empty bands cut off at 100 eV, give an unconverged 2.43 eV. Extrapolating the mesh, from 16 and 32 points, changes that by +0.01 eV. Extrapolating the basis, by runs with harder PAW files and cutoffs of up to 260 eV on a coarser mesh, and by a remainder that is fitted to higher cutoffs in small cells, changes it by 0.00 eV. An edge lies between the mesh's points, where the correction is interpolated. The numerical error is about ±0.06 eV, mostly from the basis."], "on_the_method": {"caveats": ["An edge lies between the mesh's points, where the correction is interpolated. The numerical error is about ±0.06 eV, mostly from the basis."], "uncertainty_of_the_calculation": {"band gap": "0.06 eV"}}}, "run_times": {"this_calculation": ["G₀W₀@r²SCAN quasiparticle energies with their ground state, 5 runs (9 atoms): from 14 s (4 k-points, 492 bands, 100 eV screening cutoff) to 65 s (32 k-points, 492 bands, 100 eV screening cutoff) on 4 vCPUs (Intel Xeon), summing to 2.8 min.", "G₀W₀@r²SCAN quasiparticle energies with their ground state (9 atoms, 4 k-points, 1,972 bands, 260 eV screening cutoff): 14 s on 16 vCPUs (Intel Xeon).", "r²SCAN+rVV10 single point with band energies, 2 runs (9 atoms, 4×4×4 k-mesh): 4 s (bands at 4 k-points) and 5 s (bands at 3 k-points) on 4 vCPUs (Intel Xeon 6975P-C).", "r²SCAN single point, 2 runs (9 atoms): 7 s (4×4×4 k-mesh) and 12 s (200 k-points) on 4 vCPUs (AMD EPYC).", "r²SCAN single point with band energies, 4 runs (9 atoms, 4×4×4 k-mesh): from 7 s (bands at 3 k-points) to 16 s (bands at 64 k-points) on 4 vCPUs, summing to 49 s.", "r²SCAN+SOC single point with band energies (9 atoms, 4×4×4 k-mesh, with a search for the band edges over many further k-points): 12 s on 16 vCPUs (AMD EPYC).", "Together these used 23 vCPU-minutes."]}}